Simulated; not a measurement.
{"formula": "Fe3Al", "space_group": "Fm-3m", "property": "cell", "units": {"volume": "Å³ per atom", "a": "Å"}, "notes": ["A calculated cell leaves out zero-point and thermal expansion, unless its method names them.", "The starting structure is a calculated one from the Materials Project, with 4 atoms in the primitive cell.", "Each ground state has the lowest of a few collinear magnetic orders, which needn't be the real crystal's.", "A method without structure_from relaxed the crystal itself. Its time sums all of its runs on this crystal, with any search of magnetic orders. A method with structure_from starts from that ground state, whose runs its time leaves out, and so does one with relaxed_again_from, which then relaxes the crystal by its own method. Runs on elements and free atoms, which many crystals share, are mostly left out too. Machines differ, so like runs' times can differ severalfold. K-points are counted before symmetry."], "calculated": {"the local density approximation": [{"method": "LDA", "program": "our DFT code", "values": {"volume": 10.63, "a": 5.541}, "magnetic_order": "antiferromagnetic, undecided", "vCPU_hours": 0.35, "longest_run": "Our DFT code, LDA single point (4 atoms, 9×9×9 k-mesh, spin-polarised, light settings): 18 s on 4 vCPUs (AMD EPYC)"}], "GGAs": [{"method": "AM05", "program": "VASP 6.6.1", "values": {"volume": 11.32, "a": 5.658}, "magnetic_order": "ferromagnetic"}, {"method": "BLYP", "program": "our DFT code", "values": {"volume": 12.24, "a": 5.807}, "magnetic_order": "ferromagnetic", "vCPU_hours": 0.58, "longest_run": "Our DFT code, BLYP single point (4 atoms, 9×9×9 k-mesh, spin-polarised, light settings): 30 s on 4 vCPUs (AMD EPYC)"}, {"method": "PBE", "program": "our DFT code", "values": {"volume": 11.82, "a": 5.74}, "magnetic_order": "ferromagnetic", "vCPU_hours": 0.42, "longest_run": "Our DFT code, PBE single point (16 atoms, 480 k-points, spin-polarised): 20 s on 16 vCPUs (Intel Xeon)"}, {"method": "PBEsol", "program": "our DFT code", "values": {"volume": 11.34, "a": 5.661}, "magnetic_order": "ferromagnetic", "vCPU_hours": 0.37, "longest_run": "Our DFT code, PBEsol single point (4 atoms, 9×9×9 k-mesh, spin-polarised, light settings): 31 s on 4 vCPUs (AMD EPYC)"}, {"method": "revPBE", "program": "our DFT code", "values": {"volume": 12.09, "a": 5.783}, "magnetic_order": "ferromagnetic", "vCPU_hours": 0.37, "longest_run": "Our DFT code, revPBE single point (4 atoms, 9×9×9 k-mesh, spin-polarised, light settings): 15 s on 4 vCPUs (AMD EPYC)"}, {"method": "RPBE", "program": "our DFT code", "values": {"volume": 12.21, "a": 5.803}, "magnetic_order": "ferromagnetic", "vCPU_hours": 0.45, "longest_run": "Our DFT code, RPBE relaxation (16 atoms, 200 k-points, spin-polarised, 7 steps): 25 s on 16 vCPUs (Intel Xeon)"}], "GGAs with dispersion forces": [{"method": "BEEF-vdW", "program": "VASP 6.6.1", "values": {"volume": 12.08, "a": 5.783}, "magnetic_order": "ferromagnetic"}, {"method": "optB86b-vdW", "program": "VASP 6.6.1", "values": {"volume": 11.56, "a": 5.698}, "magnetic_order": "ferromagnetic"}, {"method": "optB88-vdW", "program": "VASP 6.6.1", "values": {"volume": 11.71, "a": 5.723}, "magnetic_order": "ferromagnetic"}, {"method": "PBE+D3", "program": "our DFT code", "values": {"volume": 11.47, "a": 5.683}, "magnetic_order": "ferromagnetic", "vCPU_hours": 0.34, "longest_run": "Our DFT code, PBE+D3 single point (4 atoms, 9×9×9 k-mesh, spin-polarised, light settings): 20 s on 4 vCPUs (AMD EPYC)"}, {"method": "rev-vdW-DF2", "program": "VASP 6.6.1", "values": {"volume": 11.58, "a": 5.701}, "magnetic_order": "ferromagnetic"}, {"method": "revPBE+D3", "program": "our DFT code", "values": {"volume": 11.39, "a": 5.669}, "magnetic_order": "ferromagnetic", "vCPU_hours": 0.44, "longest_run": "Our DFT code, revPBE+D3 relaxation (16 atoms, 210 k-points, spin-polarised, 8 steps): 25 s on 16 vCPUs (Intel Xeon)"}, {"method": "rVV10", "program": "VASP 6.6.1", "values": {"volume": 11.89, "a": 5.752}, "magnetic_order": "ferromagnetic"}, {"method": "vdW-DF-cx", "program": "VASP 6.6.1", "values": {"volume": 11.44, "a": 5.678}, "magnetic_order": "ferromagnetic"}, {"method": "vdW-DF2", "program": "VASP 6.6.1", "values": {"volume": 12.45, "a": 5.84}, "magnetic_order": "ferromagnetic"}, {"method": "vdW-DF3-opt2", "program": "VASP 6.6.1", "values": {"volume": 11.53, "a": 5.693}, "magnetic_order": "ferromagnetic"}], "meta-GGAs": [{"method": "LAK", "program": "VASP 6.6.1", "values": {"volume": 12.93, "a": 5.914}, "magnetic_order": "ferromagnetic"}, {"method": "MS2", "program": "VASP 6.6.1", "notes": ["In our tests on magnetic metals, MS2's runs in VASP on one structure settled in states up to 0.17 eV per atom apart."], "values": {"volume": 11.18, "a": 5.635}, "magnetic_order": "antiferromagnetic"}, {"method": "OFR2", "program": "VASP 6.6.1", "values": {"volume": 11.5, "a": 5.687}, "magnetic_order": "ferromagnetic"}, {"method": "revTPSS", "program": "VASP 6.6.1", "values": {"volume": 11.4, "a": 5.672}, "magnetic_order": "ferromagnetic"}, {"method": "r²SCAN", "program": "our DFT code", "values": {"volume": 12.1, "a": 5.785}, "magnetic_order": "ferromagnetic", "vCPU_hours": 0.76, "longest_run": "Our DFT code, r²SCAN relaxation (16 atoms, 210 k-points, spin-polarised, 11 steps): 67 s on 16 vCPUs (Intel Xeon)"}, {"method": "r²SCAN", "program": "VASP 6.6.1", "values": {"volume": 12.07, "a": 5.78}, "magnetic_order": "ferromagnetic"}, {"method": "r²SCAN+D3", "program": "our DFT code", "values": {"volume": 11.92, "a": 5.756}, "magnetic_order": "ferromagnetic", "vCPU_hours": 0.59, "longest_run": "Our DFT code, r²SCAN+D3 single point (16 atoms, 480 k-points, spin-polarised): 29 s on 16 vCPUs (Intel Xeon)"}, {"method": "r²SCAN+D4", "program": "our DFT code", "values": {"volume": 11.99, "a": 5.767}, "magnetic_order": "ferromagnetic", "vCPU_hours": 0.6, "longest_run": "Our DFT code, r²SCAN+D4 relaxation (16 atoms, 210 k-points, spin-polarised, 11 steps): 25 s on 16 vCPUs (AMD EPYC)"}, {"method": "r²SCAN+rVV10", "program": "our DFT code", "values": {"volume": 11.99, "a": 5.767}, "magnetic_order": "ferromagnetic", "vCPU_hours": 0.53, "longest_run": "Our DFT code, r²SCAN+rVV10 relaxation (16 atoms, 210 k-points, spin-polarised, 11 steps): 26 s on 16 vCPUs (AMD EPYC)"}], "hybrid functionals": [{"method": "B3LYP", "program": "our DFT code", "values": {"volume": 12.84, "a": 5.901}, "magnetic_order": "ferromagnetic", "vCPU_hours": 19, "longest_run": "Our DFT code, B3LYP relaxation (8 atoms, 256 k-points, spin-polarised, 6 steps): 24 min on 16 vCPUs (Intel Xeon)"}, {"method": "HSE06", "program": "our DFT code", "values": {"volume": 12.86, "a": 5.903}, "magnetic_order": "ferromagnetic", "vCPU_hours": 14, "longest_run": "Our DFT code, HSE06 relaxation (8 atoms, 256 k-points, spin-polarised, 6 steps): 25 min on 16 vCPUs (Intel Xeon)"}, {"method": "HSE06+D3", "program": "our DFT code", "values": {"volume": 12.24, "a": 5.807}, "magnetic_order": "ferromagnetic", "vCPU_hours": 7.0, "longest_run": "Our DFT code, HSE06+D3 relaxation (8 atoms, 256 k-points, spin-polarised, 7 steps): 11 min on 16 vCPUs (AMD EPYC)"}, {"method": "HSEsol", "program": "our DFT code", "values": {"volume": 12.32, "a": 5.82}, "magnetic_order": "ferromagnetic", "vCPU_hours": 6.2, "longest_run": "Our DFT code, HSEsol relaxation (8 atoms, 256 k-points, spin-polarised, 5 steps): 6.8 min on 16 vCPUs (AMD EPYC)"}, {"method": "PBE0", "program": "our DFT code", "values": {"volume": 12.89, "a": 5.908}, "magnetic_order": "ferromagnetic", "vCPU_hours": 10, "longest_run": "Our DFT code, PBE0 relaxation (8 atoms, 256 k-points, spin-polarised, 6 steps): 11 min on 16 vCPUs (AMD EPYC)"}, {"method": "r²SCAN0", "program": "our DFT code", "values": {"volume": 12.81, "a": 5.896}, "magnetic_order": "ferromagnetic", "vCPU_hours": 20, "longest_run": "Our DFT code, r²SCAN0 single point (8 atoms, 256 k-points, spin-polarised): 26 min on 16 vCPUs (AMD EPYC)"}, {"method": "r²SCANh", "program": "our DFT code", "values": {"volume": 12.4, "a": 5.832}, "magnetic_order": "ferromagnetic", "vCPU_hours": 8.3, "longest_run": "Our DFT code, r²SCANh relaxation (8 atoms, 256 k-points, spin-polarised, 7 steps): 15 min on 16 vCPUs (Intel Xeon)"}]}, "without_a_value": [{"methods": ["PBE+U in our DFT code"], "why": "Our set-up doesn't run it: PBE+U's Hubbard U and elements' energies were fitted to oxides, and don't hold in an alloy."}, {"methods": ["SCAN in VASP"], "why": "Our set-up doesn't run it."}]}